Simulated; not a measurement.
{"formula": "Sc2Tl", "space_group": "P6_3/mmc", "property": "electric field gradients and quadrupole couplings", "method": {"name": "r²SCAN", "program": "dft", "known_error": "In our tests on 74 crystals, none a known magnet or with a U, 83 quadrupole couplings lay typically 10% from the measured ones, but small ones can be far off, and in four salts with nearly degenerate d orbitals Fe's Mössbauer splittings were mostly 1.6 to 3 times too large."}, "notes": ["The gradients are for atoms at rest. Vzz is the tensor's principal value of largest size. A coupling is the size of eQVzz/h, for the isotope's tabulated quadrupole moment Q (Stone, IAEA, INDC(NDS)-0833, 2021). A site's number counts its element's sites in the structure's order.", "Spin–orbit coupling is left out, which can move the gradients at and beside Tl. In our tests it moved some heavy elements' by next to nothing, and Bi's in Bi₂Se₃ by over half.", "We haven't compared a gradient at Tl with measurement, so the known error doesn't cover it.", "The remaining notes are on the crystal's structure and ground state.", "r²SCAN can give a metal moments that are too large, or that the real one lacks, and can choose the wrong order."], "caution": "Some of these results are doubtful; see the notes after them.", "structure": {"cell": {"a": 5.042, "c": 6.275}, "sites": [["Sc", "2a", 0, 0, 0], ["Sc", "2c", "1/3", "2/3", 0.25], ["Tl", "2d", "1/3", "2/3", 0.75]], "relaxed_in": "r²SCAN", "starting_structure": "a calculated one from the Open Quantum Materials Database"}, "values": {"sites": {"Sc1": {"Vzz_1e21_V_per_m2": -0.93, "asymmetry": 0.05, "Vzz_axis": "along c (towards a neighbouring Sc)", "isotope": "45Sc", "quadrupole_coupling_size_MHz": 4.95, "highest_NQR_line_MHz": 1.06}, "Sc2": {"Vzz_1e21_V_per_m2": 1.9, "asymmetry": 0.45, "Vzz_axis": "along c (towards a neighbouring Tl)", "isotope": "45Sc", "quadrupole_coupling_size_MHz": 10.1, "highest_NQR_line_MHz": 2.12}, "Tl": {"Vzz_1e21_V_per_m2": 7.32, "asymmetry": 0.23}}}, "ground_state": {"method": "r²SCAN", "program": "dft", "energy_above_hull_meV_per_atom": 0, "magnetic_order": "antiferromagnetic"}, "notes_on_the_results": {"notes": ["At Tl, a coarser mesh of k-points may change the gradient by up to a quarter, or by 0.04 × 10²¹ V/m² where it is small.", "The gradients are those of the magnetic state, whose order, uneven filling of the orbitals or slight distortion can give a site a gradient or an asymmetry that the structure's symmetry forbids. Where it makes a site's atoms differ, the largest is given. Vzz runs from +1.73 to +1.90 at Sc2 and from +6.68 to +7.32 at Tl. An NQR line leaves out the hyperfine field of that order, which would split it.", "The remaining notes are on the crystal's structure and ground state.", "In its magnetic order, a distortion shifts atoms by up to 0.06 Å, which is averaged out in the structure that is given."]}, "run_times": {"this_property": ["r²SCAN single point with electric field gradients, 2 runs (24 atoms, spin-polarised): 67 s (168 k-points) and 2.1 min (360 k-points) on 16 vCPUs (Intel Xeon)."]}}